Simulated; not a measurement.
{"formula": "Bi1.5Ru0.5Te3", "space_group": "R-3m", "property": "random alloy", "of": {"alloy": "(Bi1-xRux)2Te3", "x": 0.25}, "method": {"name": "r²SCAN+rVV10 on a special quasirandom cell of 60 atoms, at 0 K and without the entropy of mixing", "program": "The DFT code, and icet 4.0 for the arrangement", "known_error": "We have no test on such alloys, and in our tests on eight alloys of two metals, the mixing energy missed the measured or fitted one by 17 meV per atom on average, and by 48 in Cu–Au."}, "notes": ["The distances are means over each shared site's 6 nearest atoms."], "caution": "Some of these results are doubtful; see the notes after them.", "structure": {"cell": {"a": 4.281, "c": 30.006}, "sites": [[{"Bi": 0.75, "Ru": 0.25}, "6c", 0, 0, 0.398], ["Te", "3a", 0, 0, 0], ["Te", "6c", 0, 0, 0.2167]], "relaxed_in": "r²SCAN+rVV10", "starting_structure": "one between the relaxed Bi2Te3 and Ru2Te3, both begun in the structure of Bi2Te3, which is a measured one from the Crystallography Open Database"}, "values": {"mixing_energy_meV_per_atom": 35.9, "interaction_parameter_eV_per_shared_site": 0.478, "formation_energy_eV_per_atom": -0.161, "net_spin_moment_μB_per_atom": 0.0, "density_g_per_cm3": 7.81, "volume_Å3_per_atom": 31.75, "volume_above_vegards_law_percent": 0.3, "mean_nearest_neighbour_distances_Å": {"Bi–Te": 3.15, "Ru–Te": 2.73}}, "ground_state": {"method": "r²SCAN+rVV10", "program": "dft", "energy_above_hull_meV_per_atom": 142}, "notes_on_the_results": {"notes": ["The cell has no gap in r²SCAN+rVV10, so HSE06 wasn't run.", "By a learned potential, Ru2Te3 would distort in this structure and gain 107 meV per atom. Its energy and volume leave that out, while the alloy's cell was free to distort, so the mixing energy may be too low, and the departure from Vegard's law may be the distortion's.", "Among measured and predicted phases the hull is of another form of Bi2Te3 (R-3m), RuTe2 (Pnnm) and Bi4Te3 (R-3m), and lies 106 meV per atom below the end members in this structure, from which the mixing energy is taken.", "The mixing energy takes the end members on their usual meshes, and would be 36.3 meV per atom with them on the cell's own k-points. In our tests on small cells of metals, the k-points left errors of up to 4 meV per atom in the mixing energy.", "Neither end member was found to have moments, and the cell was started with parallel spins on Ru. Another cell, which was started without spin, gave a mixing energy of 35.9 meV per atom, at x = 0.25. No other start was tried, so a lower state may exist.", "The cell ended with next to no moment.", "The structure is the supercell's average, in Bi2Te3's symmetry, and the atoms lie up to 0.58 Å from its sites. A learned potential took the relaxation's first steps, and DFT finished it.", "The formation energy is relative to rhombohedral Bi, hcp Ru and trigonal Te."]}, "run_times": {"this_property": ["r²SCAN+rVV10 single point, 3 runs (5 atoms): from 4 s (100 k-points) to 9 s (64 k-points, spin-polarised) on 4 vCPUs, summing to 18 s.", "r²SCAN+rVV10 relaxation, 4 runs (5 atoms): from 3 s (64 k-points, 2 steps) to 19 s (338 k-points, 6 steps) on 4 vCPUs, summing to 34 s.", "r²SCAN+rVV10 single point with band energies, 2 runs (5 atoms, 144 k-points): 6 s (bands at 23 k-points) and 8 s (bands at 94 k-points) on 4 vCPUs (AMD EPYC).", "r²SCAN+rVV10+SOC single point with band energies (5 atoms, 100 k-points, bands at 6 k-points): 7 s on 4 vCPUs (AMD EPYC).", "r²SCAN+rVV10+SOC single point with band energies (5 atoms, 100 k-points, with a search for the band edges over many further k-points): 13 s on 16 vCPUs (AMD EPYC).", "The learned potential PET-MAD, first guess at the structure, which DFT may not use (5 atoms): 14 s on 4 vCPUs (AMD EPYC).", "r²SCAN+rVV10 single point, 8 runs (5 atoms): from 6 s (432 k-points, light settings) to 13 s (432 k-points, spin-polarised, light settings) on 4 vCPUs (AMD EPYC), summing to 80 s.", "r²SCAN+rVV10 single point, 8 runs: from 6 s (10 atoms, 196 k-points, spin-polarised, light settings) to 3.6 min (60 atoms, 48 k-points) on 16 vCPUs (AMD EPYC), summing to 6.8 min.", "r²SCAN+rVV10 relaxation, 5 runs: from 10 s (5 atoms, 432 k-points, 8 steps) to 14 min (60 atoms, 3×3×3 k-mesh, spin-polarised, 6 steps) on 16 vCPUs (AMD EPYC), summing to 31 min.", "r²SCAN+rVV10 relaxation, 3 runs (5 atoms): from 10 s (147 k-points, 6 steps) to 23 s (100 k-points, spin-polarised, 10 steps) on 4 vCPUs (AMD EPYC), summing to 51 s.", "r²SCAN+rVV10 single point with band energies (5 atoms, 432 k-points, bands at 267 k-points): 7 s on 16 vCPUs (AMD EPYC).", "The learned potential PET-OMat, relaxations of the shaken end members, with the choice of their supercell (60 atoms): 2.2 min on 4 vCPUs (AMD EPYC).", "icet and the learned potential PET-OMat, search for a special quasirandom structure, and its relaxation to start DFT from (60 atoms): 82 s on 4 vCPUs (AMD EPYC).", "r²SCAN+rVV10 relaxation, unconverged, 2 runs (60 atoms, 3×3×3 k-mesh, 6 steps): 5.0 min and 17 min (spin-polarised) on 16 vCPUs (AMD EPYC).", "Together these used 16 vCPU-hours.", "Of these, the runs added for a random alloy's supercell (methods run: r²SCAN+rVV10, a learned potential) used 16 vCPU-hours.", "A calculation may also rest on runs that weren't added for it.", "Its runs, timed or not, include those on its pure end members."]}}